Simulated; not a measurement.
{"formula": "HgGeSb2", "space_group": "I-42d", "property": "relaxed structure and formation energy", "method": {"name": "r²SCAN+rVV10", "program": "our DFT code", "known_error": "On compounds with a large volume per atom in our tests, it missed measured formation enthalpies by 0.06 eV per atom and volumes by 1.7% on average. Its competing phases and elements may have used one too. Put on one zero, their energies agreed within 0.13 meV per atom in nine of ten, but about one magnetic run in fifty ended in another state."}, "notes": ["A learned potential took the relaxation's first steps, and DFT finished it. No distortion of lower symmetry was looked for, except any that an order of spins or orbitals brings, so the crystal may be unstable against one.", "The values with spin–orbit coupling rest on a further run, with no atom moved. All the others leave it out. In our tests on six compounds, our DFT code and VASP differed by 0.01 eV per atom on average in the coupling's effect on the formation energy.", "The hull is built from a list of measured and predicted phases of these elements, in the same method. Most of those were relaxed by a learned potential and then loosely by DFT, which in a few left the potential's cell as it was.", "Our list of phases has no other structure of this formula, so none was compared."], "caution": "Some of these results are doubtful; see the notes after them.", "structure": {"cell": {"a": 6.351, "c": 12.296}, "sites": [["Hg", "4a", 0, 0, 0], ["Ge", "4b", 0, 0, 0.5], ["Sb", "8d", 0.2674, 0.25, 0.125]], "relaxed_in": "r²SCAN+rVV10", "before_relaxation": {"source": "a calculated one from the Alexandria database", "space_group": "I-42d", "cell": {"a": 6.467, "c": 12.539}, "sites": [["Hg", "4a", 0, 0, 0], ["Ge", "4b", 0, 0, 0.5], ["Sb", "8d", 0.2677, 0.25, 0.125]]}}, "values": {"formation_energy_eV_per_atom": 0.097, "energy_above_hull_meV_per_atom": 97, "cohesive_energy_eV_per_atom": 2.5, "band_gap_eV": 0.0, "states_at_fermi_level_per_eV_per_atom": 0.02, "unenhanced_sommerfeld_coefficient_mJ_per_K2_per_mol_of_atoms": 0.06, "density_g_per_cm3": 6.92, "volume_Å3_per_atom": 31.0, "magnetic_order": "none", "formation_energy_with_spin_orbit_eV_per_atom": 0.077, "band_gap_with_spin_orbit_eV": 0.0, "states_at_fermi_level_with_spin_orbit_per_eV_per_atom": 0.03, "dimensions_of_bonding": 3, "is_polar": false, "nearest_neighbours_Å": {"Ge–Sb": 2.66, "Hg–Sb": 2.79}, "neighbours": {"Hg": "4 Sb at 2.79 Å [tetrahedron]", "Ge": "4 Sb at 2.66 Å [tetrahedron]", "Sb": "2 Ge at 2.66 Å and 2 Hg at 2.79 Å"}, "lowest_mixture_of_other_formulas": [{"formula": "Sb", "share_of_atoms": 0.5}, {"formula": "Ge", "share_of_atoms": 0.25}, {"formula": "Hg", "share_of_atoms": 0.25}], "energy_above_that_mixture_meV_per_atom": 97}, "notes_on_the_results": {"notes": ["The states at the Fermi level are averaged over about 0.1 eV. Its bands overlap so little that this average may be what gives it most of them, so they and the Sommerfeld coefficient are only rough.", "The formation energy is relative to solid Hg, diamond Ge and rhombohedral Sb.", "No moments survive from a start with parallel spins.", "It has no gap, as the valence and conduction bands overlap, by at least 0.05 eV.", "With spin–orbit coupling it has no gap, as the valence and conduction bands overlap by at least 0.21 eV. Without it there is none, as they overlap by at least 0.05 eV. The two overlaps come from different k-points, so a change in them needn't all be the coupling's.", "Its bands, in r²SCAN+rVV10, touch or overlap only slightly, and that functional can close a real gap."]}, "run_times": {"relaxation_and_ground_state": ["The learned potential PET-MAD, first guess at the structure, which DFT may not use (8 atoms): 12 s on 4 vCPUs (AMD EPYC).", "Our DFT code, r²SCAN+rVV10 single point, 5 runs (8 atoms): from 9 s (75 k-points, light settings) to 17 s (6×6×6 k-mesh) on 4 vCPUs (AMD EPYC), summing to 67 s.", "Our DFT code, r²SCAN+rVV10 relaxation (8 atoms, 75 k-points, 5 steps): 22 s on 4 vCPUs (AMD EPYC).", "Our DFT code, r²SCAN+rVV10 single point with band energies, 4 runs (8 atoms, 5×5×5 k-mesh): from 16 s (bands at 19 k-points) to 29 s (bands at 61 k-points) on 4 vCPUs (AMD EPYC), summing to 80 s.", "Our DFT code, r²SCAN+rVV10 single point with band energies (8 atoms, 5×5×5 k-mesh, bands at 302 k-points): 21 s on 16 vCPUs (AMD EPYC).", "Our DFT code, r²SCAN+rVV10 single point with density of states (8 atoms, 75 k-points, 600-point k-mesh for the density of states): 47 s on 4 vCPUs (AMD EPYC).", "Our DFT code, r²SCAN+rVV10+SOC single point with density of states (8 atoms, 75 k-points, 600-point k-mesh for the density of states): 66 s on 16 vCPUs (AMD EPYC).", "Our DFT code, r²SCAN+rVV10+SOC single point with band energies (8 atoms, 75 k-points, bands at 12 k-points): 18 s on 16 vCPUs (AMD EPYC).", "Together these used 43 vCPU-minutes."]}}